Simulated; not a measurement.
{"formula": "Fr2LiMoBr6", "space_group": "Fm-3m", "property": "relaxed structure and formation energy", "method": {"name": "r²SCAN+U+rVV10 (U = 2.7 eV on Mo)", "program": "dft", "known_error": "On oxides and halides with a U in our tests, it missed measured formation enthalpies by 0.03 eV per atom and volumes by 2% on average."}, "notes": ["A learned potential took the relaxation's first steps, and DFT finished it. No distortion of lower symmetry was looked for, except any that an order of spins or orbitals brings, so the crystal may be unstable against one.", "The values with spin–orbit coupling rest on a further run, with no atom moved and the spins started along c. All the others leave it out.", "The hull is built from a list of measured and predicted phases of these elements, in the same method. Most of those were relaxed by a learned potential and then loosely by DFT, which in a few left the potential's cell as it was.", "The energies of the metals with a U, and of O₂, F₂ and Cl₂, each have a shift that is fitted to measured formation enthalpies.", "Our list of phases has no other structure of this formula, so none was compared.", "Nearly all the compounds of Fr from which the hull is built are copies of like elements' compounds, so a missing competing phase is likelier than usual.", "Francium has no stable isotope, so this crystal is radioactive.", "Its gap is called direct or indirect in the zone of the magnetic cell, which is twice as large as the crystal's primitive cell and folds its bands.", "r²SCAN+U+rVV10 can choose the wrong magnetic order, or give one to a crystal that really has none."], "caution": "Some of these results are doubtful; see the notes after them.", "values": {"formation_energy_eV_per_atom": -1.553, "energy_above_hull_meV_per_atom": 4, "band_gap_eV": 2.79, "gap_is_direct": true, "least_direct_gap_eV": 2.79, "density_g_per_cm3": 5.43, "volume_Å3_per_atom": 31.42, "magnetic_order": "antiferromagnetic", "kind_of_order_is_decided_in_this_method": true, "net_moment_μB_per_formula_unit": 0.0, "formation_energy_with_spin_orbit_eV_per_atom": -1.549, "band_gap_with_spin_orbit_eV": 2.77, "dimensions_of_bonding": 3, "is_polar": false, "nearest_neighbours_Å": {"Mo–Br": 2.63, "Li–Br": 2.76, "Fr–Br": 3.82}, "neighbours": {"Fr": "12 Br at 3.82 Å [FrBr₁₂ cuboctahedron]", "Li": "6 Br at 2.76 Å [LiBr₆ octahedron]", "Mo": "6 Br at 2.63 Å [MoBr₆ octahedron]", "Br": "1 Mo at 2.63 Å, 1 Li at 2.76 Å and 4 Fr at 3.82 Å"}, "lowest_mixture_of_other_formulas": [{"formula": "Fr3Mo2Br9", "space_group": "P6_3/mmc", "share_of_atoms": 0.7, "formation_energy_eV_per_atom": -1.442, "structure_is_by_analogy": true}, {"formula": "Fr3Li2Br5", "space_group": "Imm2", "share_of_atoms": 0.167, "formation_energy_eV_per_atom": -1.892, "structure_is_by_analogy": true}, {"formula": "LiBr", "space_group": "Fm-3m", "share_of_atoms": 0.133, "formation_energy_eV_per_atom": -1.736, "structure_is_from": "the Materials Project"}], "energy_above_that_mixture_meV_per_atom": 4}, "structure": {"cell": {"a": 10.792}, "sites": [["Fr", "8c", 0.25, 0.25, 0.25], ["Li", "4a", 0, 0, 0], ["Mo", "4b", 0.5, 0.5, 0.5], ["Br", "24e", 0.2561, 0, 0]], "relaxed_in": "r²SCAN+U+rVV10 (U = 2.7 eV on Mo)", "before_relaxation": {"source": "a guess, made by putting other elements into another crystal's structure, with its cell estimated from like compounds, by learned potentials and a fit to DFT's volumes", "space_group": "Fm-3m", "cell": {"a": 10.812}, "sites": [["Fr", "8c", 0.25, 0.25, 0.25], ["Li", "4a", 0, 0, 0], ["Mo", "4b", 0.5, 0.5, 0.5], ["Br", "24e", 0.2579, 0, 0]]}}, "notes_on_the_results": {"notes": ["Through its 6 Br, Li shares corners with 6 Mo. Through its 6 Br, Mo shares corners with 6 Li. That count leaves out Fr.", "The formation energy is relative to bcc Fr (a calculated form, as the solid has never been made), bcc Li, Mo's fitted energy and solid Br₂.", "The relaxed crystal is itself among the listed phases, one built by analogy with a form of Cs₂LiMoBr₆.", "Occupations of the d shells' natural orbitals, out of 1 for each spin, with U = 2.7 eV on Mo: Mo, majority 0.99 × 3, 0.38 × 2 and minority 0.29 × 2, 0.10 × 2, 0.09.", "The gap in r²SCAN+U+rVV10 may be too narrow, but a U on Mo or W can also open a gap in a crystal that is really a metal."]}, "run_times": {"relaxation_and_ground_state": ["The learned potential PET-MAD, first guess at the structure, which DFT may not use (10 atoms): 12 s on 4 vCPUs (Intel Xeon).", "r²SCAN+U+rVV10 single point, 8 runs: from 12 s (10 atoms, 3×3×3 k-mesh, light settings) to 56 s (10 atoms, 128 k-points, spin-polarised) on 4 vCPUs (Intel Xeon), summing to 5.3 min.", "r²SCAN+U+rVV10 single point (20 atoms, 64 k-points, spin-polarised): 32 s on 16 vCPUs (AMD EPYC).", "r²SCAN+U+rVV10 relaxation (10 atoms, 3×3×3 k-mesh, spin-polarised, 4 steps): 92 s on 4 vCPUs (Intel Xeon).", "r²SCAN+U+rVV10 single point with band energies, 3 runs (20 atoms, spin-polarised): from 35 s (64 k-points, bands at 3 k-points) to 60 s (64 k-points, bands at 29 k-points) on 16 vCPUs (Intel Xeon), summing to 2.2 min.", "r²SCAN+U+rVV10+SOC single point with band energies (20 atoms, 18 k-points, bands at 8 k-points): 4.0 min on 16 vCPUs (Intel Xeon).", "Together these used 2.3 vCPU-hours."]}}